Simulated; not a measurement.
{"formula": "Ag3BiCd2O6", "space_group": "C2/m", "property": "shifts of the vibrations at Γ with pressure", "method": {"name": "harmonic modes at Γ, from force constants by perturbation theory in r²SCAN, in cells with 2% less and more volume, with the shape and atoms relaxed", "program": "The DFT code, with our own scripts for the modes and their slopes", "known_error": "In our only test on a metal, Sb, the slope was nearly twice the measured one, while in 14 insulators without moments, half of 62 measured slopes, all under 10 cm⁻¹ per GPa, were met within 0.4."}, "notes": ["A Grüneisen parameter is −d ln ν/d ln V, and a slope is that times the frequency over the bulk modulus, both at zero pressure and 0 K.", "Under 50 cm⁻¹ neither a Grüneisen parameter nor a slope counts as a value, since a small error in the forces can change them much.", "In our tests, two codes' Grüneisen parameters differed by up to 0.15 for lines above 170 cm⁻¹, and mostly by up to 0.4 for those from 90 to 150, and none under 90 was compared. For a line near 90 cm⁻¹ that pressure softens fast, they were −5.9 and −4.4.", "In our tests on 20 non-magnetic metals in r²SCAN, 1.5 times the k-points along each axis changed the highest line's Grüneisen parameter by 3% or less in 18, and by 10 and 14% in the other two.", "The cell's angles change too, so the axes' changes needn't add up to the volume's.", "The k-points can move a metal's low modes far: in our tests a denser mesh raised one by half in one metal, and made a large imaginary one real in another.", "The vibrations are calculated without spin–orbit coupling, which can shift them with such heavy atoms.", "The remaining notes are on the crystal's structure and ground state.", "r²SCAN puts Cu's and Ag's filled d levels too high, so such a compound's gap is typically 0.8 to 1.5 eV too narrow, and can close."], "caution": "Some of these results are doubtful; see the notes after them.", "values": {"highest_mode_slope_cm-1_per_GPa": 7.2, "highest_mode_gruneisen_parameter": 1.2, "least_gruneisen_parameter_of_modes_from_50_cm-1": -1.2, "modes": [{"frequency_cm-1": 37, "symmetry": "Bg", "allowed_in": "Raman", "gruneisen_parameter": null, "slope_cm-1_per_GPa": null, "kinetic_energy_and_motion": "Ag 77%, Cd 21%"}, {"frequency_cm-1": 47, "symmetry": "Au", "allowed_in": "infrared", "gruneisen_parameter": null, "slope_cm-1_per_GPa": null, "kinetic_energy_and_motion": "Ag 100%"}, {"frequency_cm-1": 53, "symmetry": "Bu", "allowed_in": "infrared", "gruneisen_parameter": 1.5, "slope_cm-1_per_GPa": 0.8, "kinetic_energy_and_motion": "Ag 87%"}, {"frequency_cm-1": 72, "symmetry": "Bg", "allowed_in": "Raman", "gruneisen_parameter": -1.2, "slope_cm-1_per_GPa": -0.9, "kinetic_energy_and_motion": "Cd 74%, Ag 23%"}, {"frequency_cm-1": 72, "symmetry": "Au", "allowed_in": "infrared", "gruneisen_parameter": -0.8, "slope_cm-1_per_GPa": -0.6, "kinetic_energy_and_motion": "Ag 62%, Cd 20%"}, {"frequency_cm-1": 74, "symmetry": "Bu", "allowed_in": "infrared", "gruneisen_parameter": -0.7, "slope_cm-1_per_GPa": -0.5, "kinetic_energy_and_motion": "Ag 62%, Cd 19%, Bi 15%"}, {"frequency_cm-1": 77, "symmetry": "Ag", "allowed_in": "Raman", "gruneisen_parameter": 0.3, "slope_cm-1_per_GPa": 0.3, "kinetic_energy_and_motion": "Ag 100%"}, {"frequency_cm-1": 90, "symmetry": "Bu", "allowed_in": "infrared", "gruneisen_parameter": 0.3, "slope_cm-1_per_GPa": 0.3, "kinetic_energy_and_motion": "Cd 51%, Bi 34%"}, {"frequency_cm-1": 114, "symmetry": "Bg", "allowed_in": "Raman", "gruneisen_parameter": 1.1, "slope_cm-1_per_GPa": 1.3, "kinetic_energy_and_motion": "Ag 61%, Cd 25%"}, {"frequency_cm-1": 125, "symmetry": "Bu", "allowed_in": "infrared", "gruneisen_parameter": 0.9, "slope_cm-1_per_GPa": 1.2, "kinetic_energy_and_motion": "Ag 69%"}, {"frequency_cm-1": 162, "symmetry": "Ag", "allowed_in": "Raman", "gruneisen_parameter": 1.6, "slope_cm-1_per_GPa": 2.7, "kinetic_energy_and_motion": "Cd 98%"}, {"frequency_cm-1": 176, "symmetry": "Bg", "allowed_in": "Raman", "gruneisen_parameter": 1.73, "slope_cm-1_per_GPa": 3.1, "kinetic_energy_and_motion": "Cd 73%, Ag 20%"}, {"frequency_cm-1": 179, "symmetry": "Au", "allowed_in": "infrared", "gruneisen_parameter": 1.42, "slope_cm-1_per_GPa": 2.6, "kinetic_energy_and_motion": "Cd 49%, Bi 48%"}, {"frequency_cm-1": 189, "symmetry": "Bu", "allowed_in": "infrared", "gruneisen_parameter": 1.39, "slope_cm-1_per_GPa": 2.7, "kinetic_energy_and_motion": "Bi 39%, Cd 37%, Ag 15%"}, {"frequency_cm-1": 218, "symmetry": "Bu", "allowed_in": "infrared", "gruneisen_parameter": 1.14, "slope_cm-1_per_GPa": 2.6, "kinetic_energy_and_motion": "Ag 50%, Bi 30%, Cd 16%"}, {"frequency_cm-1": 266, "symmetry": "Ag", "allowed_in": "Raman", "gruneisen_parameter": 1.37, "slope_cm-1_per_GPa": 3.8, "kinetic_energy_and_motion": "O 100%"}, {"frequency_cm-1": 279, "symmetry": "Bg", "allowed_in": "Raman", "gruneisen_parameter": 1.91, "slope_cm-1_per_GPa": 5.5, "kinetic_energy_and_motion": "O 93%"}, {"frequency_cm-1": 296, "symmetry": "Bg", "allowed_in": "Raman", "gruneisen_parameter": 1.5, "slope_cm-1_per_GPa": 4.6, "kinetic_energy_and_motion": "O 91%"}, {"frequency_cm-1": 300, "symmetry": "Au", "allowed_in": "infrared", "gruneisen_parameter": 1.5, "slope_cm-1_per_GPa": 4.7, "kinetic_energy_and_motion": "O 93%"}, {"frequency_cm-1": 307, "symmetry": "Bu", "allowed_in": "infrared", "gruneisen_parameter": 1.37, "slope_cm-1_per_GPa": 4.3, "kinetic_energy_and_motion": "O 89%"}, {"frequency_cm-1": 350, "symmetry": "Au", "allowed_in": "infrared", "gruneisen_parameter": 1.28, "slope_cm-1_per_GPa": 4.6, "kinetic_energy_and_motion": "O 91%"}, {"frequency_cm-1": 370, "symmetry": "Bu", "allowed_in": "infrared", "gruneisen_parameter": 1.56, "slope_cm-1_per_GPa": 6.0, "kinetic_energy_and_motion": "O 83%"}, {"frequency_cm-1": 373, "symmetry": "Au", "allowed_in": "infrared", "gruneisen_parameter": 1.27, "slope_cm-1_per_GPa": 4.9, "kinetic_energy_and_motion": "O 99%"}, {"frequency_cm-1": 414, "symmetry": "Ag", "allowed_in": "Raman", "gruneisen_parameter": 1.25, "slope_cm-1_per_GPa": 5.4, "kinetic_energy_and_motion": "O 99%"}, {"frequency_cm-1": 415, "symmetry": "Bg", "allowed_in": "Raman", "gruneisen_parameter": 1.03, "slope_cm-1_per_GPa": 4.4, "kinetic_energy_and_motion": "O 98%"}, {"frequency_cm-1": 425, "symmetry": "Bu", "allowed_in": "infrared", "gruneisen_parameter": 1.41, "slope_cm-1_per_GPa": 6.2, "kinetic_energy_and_motion": "O 95%"}, {"frequency_cm-1": 469, "symmetry": "Ag", "allowed_in": "Raman", "gruneisen_parameter": 1.07, "slope_cm-1_per_GPa": 5.2, "kinetic_energy_and_motion": "O 100%"}, {"frequency_cm-1": 496, "symmetry": "Ag", "allowed_in": "Raman", "gruneisen_parameter": 1.27, "slope_cm-1_per_GPa": 6.5, "kinetic_energy_and_motion": "O 99%; stretches Ag–O and Bi–O"}, {"frequency_cm-1": 528, "symmetry": "Bu", "allowed_in": "infrared", "gruneisen_parameter": 1.41, "slope_cm-1_per_GPa": 7.7, "kinetic_energy_and_motion": "O 89%; stretches Ag–O and Bi–O"}, {"frequency_cm-1": 533, "symmetry": "Bg", "allowed_in": "Raman", "gruneisen_parameter": 1.31, "slope_cm-1_per_GPa": 7.2, "kinetic_energy_and_motion": "O 91%; stretches Ag–O"}, {"frequency_cm-1": 533, "symmetry": "Au", "allowed_in": "infrared", "gruneisen_parameter": 1.19, "slope_cm-1_per_GPa": 6.5, "kinetic_energy_and_motion": "O 98%; stretches Bi–O and Ag–O"}, {"frequency_cm-1": 565, "symmetry": "Bu", "allowed_in": "infrared", "gruneisen_parameter": 1.14, "slope_cm-1_per_GPa": 6.6, "kinetic_energy_and_motion": "O 92%; stretches Ag–O and Bi–O"}, {"frequency_cm-1": 578, "symmetry": "Ag", "allowed_in": "Raman", "gruneisen_parameter": 1.2, "slope_cm-1_per_GPa": 7.2, "kinetic_energy_and_motion": "O 100%; stretches Ag–O and Bi–O"}], "bulk_modulus_GPa": 97, "percent_change_of_axes_for_1_percent_of_volume": {"a": 0.43, "b": 0.46, "c": 0.07}}, "structure": {"cell": {"a": 5.834, "b": 10.142, "c": 6.689, "beta": 107.87}, "sites": [["Ag", "2a", 0, 0, 0], ["Ag", "4g", 0, 0.3494, 0], ["Bi", "2d", 0, 0.5, 0.5], ["Cd", "4h", 0, 0.1669, 0.5], ["O", "4i", 0.1289, 0, 0.3252], ["O", "8j", 0.0926, 0.3454, 0.325]], "relaxed_in": "r²SCAN", "starting_structure": "a guess, made by putting other elements into another crystal's structure, and relaxing or resizing it with learned potentials"}, "ground_state": {"method": "r²SCAN", "program": "dft", "energy_above_hull_meV_per_atom": 0, "magnetic_order": "none"}, "notes_on_the_results": {"notes": ["If it's really a metal, free electrons largely hide the infrared lines.", "A separate calculation of its harmonic spectrum, by frozen waves, found no imaginary mode at its own wavevectors."]}, "run_times": {"this_property": ["r²SCAN relaxation in a fixed cell, 9 runs (12 atoms, 567 k-points): from 23 s (2 steps) to 37 s (4 steps) on 16 vCPUs (AMD EPYC), summing to 4.6 min.", "r²SCAN DFPT Γ-point phonons with their ground state, 3 runs (12 atoms, 567 k-points): 60 to 68 min each on 16 vCPUs (AMD EPYC), summing to 3.2 h.", "Together these used 52 vCPU-hours."]}}